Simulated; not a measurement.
{"formula": "LaNi2Sn2", "space_group": "I4/mmm", "property": "Mössbauer parameters", "of": {"nucleus": "119Sn"}, "method": {"name": "r²SCAN", "program": "dft", "known_error": "In our tests its isomer shifts missed 27 measured ones by 0.12 mm/s on average, and its splittings were typically a quarter off, and too large for tin(II)."}, "notes": ["The parameters are for atoms at rest. Velocities are for the γ ray of 23.87 keV. The splitting has the sign of eQVzz, for the excited level's tabulated quadrupole moment Q of −132 mb (Stone, IAEA, INDC(NDS)-0833, 2021).", "The isomer shift is against CaSnO₃ or SnO₂, from the density at the nucleus by a straight line that is fitted to the measured shifts of 27 sites. How well it ranks similar crystals hasn't been tested.", "Spin–orbit coupling is left out, which can move the gradients at and beside Sn. In our tests it moved some heavy elements' by next to nothing, and Bi's in Bi₂Se₃ by over half.", "The remaining notes are on the crystal's structure and ground state.", "A real form can lie above another if it is made at high pressure or temperature. DFT can also misrank two forms, as r²SCAN puts rutile above anatase, and hcp Co above bcc."], "caution": "The crystal's structure or ground state is in some doubt; see the notes after the results.", "values": {"sites": {"Sn": {"isomer_shift_mm_per_s": 1.73, "quadrupole_splitting_mm_per_s": -1.12, "Vzz_1e21_V_per_m2": 13.6, "asymmetry": 0, "Vzz_axis": "along c"}}}, "structure": {"cell": {"a": 4.467, "c": 10.431}, "sites": [["La", "2a", 0, 0, 0], ["Ni", "4d", 0, 0.5, 0.25], ["Sn", "4e", 0, 0, 0.3603]], "relaxed_in": "r²SCAN", "starting_structure": "a calculated one from the Materials Project"}, "ground_state": {"method": "r²SCAN", "program": "dft", "energy_above_hull_meV_per_atom": 49, "magnetic_order": "none"}, "notes_on_the_results": {"notes": ["By Löwdin's projections, Sn's valence shell holds 1.41 s and 3.08 p electrons, of which the p orbital along the axis of Vzz holds 0.91 electrons, and the two across it 1.08 each on average. These counts move charge from anions to cations, so they compare only between sites with like neighbours, and to about 0.03 electron. In our tests an imbalance of under 0.2 electron followed the gradient poorly. In a few test crystals an s electron was worth about +3.6 mm/s of shift, and a p electron −0.4.", "The remaining notes are on the crystal's structure and ground state.", "The crystal lies 49 meV per atom above another structure of this formula, one from OQMD in space group P2_1/m."]}, "run_times": {"this_property": ["r²SCAN single point with electric field gradients, 2 runs (5 atoms): 18 s (1,728 k-points) and 29 s (3,888 k-points) on 4 vCPUs (AMD EPYC).", "r²SCAN single point (5 atoms, 864 k-points): 14 s on 4 vCPUs (AMD EPYC).", "Together these used 4.1 vCPU-minutes."]}}